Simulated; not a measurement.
{"fragment": "Al(N(CH3)2)2Br", "formula": "AlC4H12N2Br", "face": "D0₂₃-ZrAl₃(110)", "about": "Part of a network of reactions for the thermal atomic layer deposition of ZrAl3 on itself. The slab was cut from the crystal at rev-vdW-DF2's lattice (a = 4.007, c = 17.296 Å), and is 8.6 Å thick, with its lowest 57% of atoms held and Al outermost. In rev-vdW-DF2 it had the lowest surface energy of 26 endings of 5 low-index faces that aren't polar, each in its smallest cell, at chemical potentials midway between those of the film's equilibria with its two neighbouring solids. In rev-vdW-DF2's tests of this slab with Cl, CO and an adatom, a finer k-mesh than the energies' moved an energy of adsorption by up to 0.03 eV (1.9%), a wider cell (where the site was the same) by 0.01 eV (0.7%), and more held layers by 0.05 eV (3.6%), where the percentages are of those energies' mean size. The film is taken to be this form of the crystal, though it may grow in another, or be amorphous.", "method": "Plane-wave PAW DFT. rev-vdW-DF2 made the structures and vibrations, from starts that learned potentials proposed, and r²SCAN+rVV10, optB88-vdW and RPBE are single points on those structures. optB88-vdW is close kin to rev-vdW-DF2, so their agreement shows little, and RPBE has no dispersion, so it binds large fragments too weakly. A star marks what is adsorbed. Each fragment is alone in its cell on a clean face, where a film that grows is crowded and rough. Energies are electronic, with no zero-point energy unless they say so. The slab is Al66Zr18, with its lowest 48 atoms held, in a cell of 1.47 nm² by 25 Å, with a dipole correction. Its k-mesh is 2×2 shifted for structures and 3×3 shifted for energies, which are extrapolated from a Gaussian smearing of 0.2 eV. Each energy had a search for lower electronic states. rev-vdW-DF2's also tested for a magnet, and the other methods have spin only where it found one. Free molecules and solids were relaxed in rev-vdW-DF2 too, in cells and meshes of their own, and each method has one cutoff for them and the slab. Atoms count as bonded within 1.22 times the sum of their covalent radii plus 0.1 Å, and hollows of different stacking aren't told apart. Wavenumbers are with the slab held still, so by the reduced mass the stretch of a bond to one of its atoms is too low, by up to about half where that atom is much the lighter.", "search": "The learned potential PET-MAD relaxed 112 starts, which were made by docking it at random sites. It then tried 96 changes to the lowest. Another learned potential relaxed 144 more starts. DFT relaxed 5 of the proposed structures.", "known_errors": ["Against 9 binding energies of H, O and small molecules on Ru, Rh and Ir, derived from measurements, the mean absolute error was 0.33 eV (29% of the mean size) in rev-vdW-DF2, 0.49 (43%) in r²SCAN+rVV10, 0.33 (29%) in optB88-vdW and 0.29 (25%) in RPBE. In rev-vdW-DF2, all of them were too strong. RPBE's error is mostly that of NH₃ and two alkanes, which it binds too weakly or not at all. In rev-vdW-DF2, 7 differences between them of over 0.2 eV (0.61 on average) were 25% off, and 100% had the right sign. So rev-vdW-DF2 missed our pass mark (0.2 eV and 25%, with differences under 50% off and 85% right in sign). Trends between faces are barely tested. No measured case had a halogen, a precursor or a large ligand, or was on Mo or a compound.", "In all 26 whole reactions that were checked against tabulated enthalpies (of metal halides, carbonyls and RuO₄), all four methods put the way from the gaseous precursor to the film too far uphill, by a mean 1.6 to 1.9 eV a molecule (47% to 57% of the mean size). Their spread doesn't show this error, and how it's shared among the steps is unknown.", "A random 75 early fragments were searched again, about three times as hard and from another seed. In rev-vdW-DF2 that found a state over 0.1 eV lower (3% of a mean formation energy) in 6 of them, by at most 0.8 eV. The larger ones among them had had about 50 to 65 starts on PET-MAD, where later ones have 112."], "first_starts_that_became_something_else_on_PET-MAD": {"Al(N(CH3)2)2* + Br*": 6}, "adsorption_energy_eV": {"reaction": "Al(N(CH3)2)2Br(g) → Al(N(CH3)2)2Br*", "rev-vdW-DF2": -3.04, "r²SCAN+rVV10": -3.22, "optB88-vdW": -3.06, "RPBE": -1.5, "range": "1.72 eV, 64% of their mean size (0.18 eV without RPBE)", "signs": "agree"}, "formation_energy_eV": {"reaction": "Al(solid) + HBr(g) + 4 CH4(g) + 2 NH3(g) → Al(N(CH3)2)2Br* + 5.5 H2(g)", "rev-vdW-DF2": -0.85, "r²SCAN+rVV10": -0.58, "optB88-vdW": -1.18, "RPBE": 1.69, "range": "2.87 eV, 267% of their mean size (0.60 eV without RPBE)", "signs": "differ, but only by RPBE's"}, "desorption": {"about": "Whole, by detailed balance with an ideal gas, assuming that every collision sticks with no barrier, on 15 sites a nm². It may react sooner. The adsorbate's atoms vibrate harmonically on a rigid slab, with imaginary modes and those under 50 cm⁻¹ raised to that, which understates the entropy of what is loosely bound.", "°C": [200, 300, 400], "rev-vdW-DF2_zero_point_change_on_adsorbing_eV": 0.05, "free_energy_of_adsorption_at_10_Pa_eV": {"rev-vdW-DF2": [-1.44, -1.12, -0.8], "r²SCAN+rVV10": [-1.62, -1.3, -0.98], "optB88-vdW": [-1.46, -1.14, -0.82], "RPBE": [0.09, 0.41, 0.73]}, "log10_rate_constant_per_s": {"rev-vdW-DF2": [-11.6, -6.2, -2.3], "r²SCAN+rVV10": [-13.5, -7.7, -3.6], "optB88-vdW": [-11.8, -6.3, -2.5], "RPBE": [4.7, 7.4, 9.2], "range": [18.2, 15.1, 12.8], "range_without_RPBE": [1.9, 1.5, 1.3]}}, "in_rev-vdW-DF2": {"bonded": "Al to 2 Al and 1 Zr; N to 1 Al (×2)", "bonds_to_the_slab_Å": {"Al1–Al(s)": [2.81, 2.88], "Al1–Zr(s)": [2.95], "N7–Al(s)": [2.02], "N16–Al(s)": [2.02]}, "own_bonds_Å": {"Al1–Br2": 2.38, "Al1–N7": 2.01, "C3–N7": 1.48, "N7–C8": 1.49, "Al1–N16": 2.03, "C12–N16": 1.48, "N16–C17": 1.48}, "bader_charge_e": -1.07, "bader_charges_e": {"Al1": 1.52, "Br2": -0.79, "C3": 0.3, "N7": -1.5, "C8": 0.29, "C12": 0.3, "N16": -1.5, "C17": 0.29}, "work_function_eV": {"clean": 4.21, "with_it": 3.89}, "d_band_centre_of_the_bonded_atoms_when_clean_eV": 1.24, "largest_move_of_a_slab_atom_Å": 0.19, "wavenumbers_cm-1": "40 45 67 74 128 135 171 180 190 200 221 234 253 264 271 288 319 347 355 384 433 465 491 496 876 881 1011 1015 1071 1076 1082 1087 1134 1137 1194 1197 1379 1384 1406 1410 1413 1414 1426 1428 1432 1444 1456 1461 2895 2899 2901 2903 2946 2952 2966 2968 2983 2985 2998 3014", "poses_and_their_eV_above_it_on_the_structures_mesh": [["Al to 2 Al and 1 Zr; N to 1 Al (×2)", 0.0], ["Al to 2 Al and 1 Zr; N to 1 Al (×2)", 0.13], ["Al to 3 Al and 1 Zr; Br to 1 Al; N to 1 Al (×2)", 0.14], ["Al to 2 Al and 1 Zr; N to 1 Al (×2)", 0.17], ["Al to 3 Al and 1 Zr; Br to 1 Al; N to 1 Al (×2)", 0.21]], "structure_Å": "Al1 0.00 0.00 1.46; Br2 1.40 1.25 2.91; C3 -0.41 -2.79 2.58; H4 -0.01 -3.82 2.60; H5 -0.55 -2.46 3.62; H6 -1.39 -2.82 2.08; N7 0.52 -1.90 1.85; C8 1.84 -2.05 2.51; H9 2.18 -3.10 2.43; H10 2.60 -1.41 2.03; H11 1.79 -1.76 3.58; C12 -2.71 -0.50 2.80; H13 -2.30 -0.73 3.79; H14 -2.80 -1.43 2.23; H15 -3.73 -0.09 2.93; N16 -1.87 0.48 2.08; C17 -1.94 1.75 2.86; H18 -1.32 2.53 2.40; H19 -1.57 1.59 3.88; H20 -2.98 2.11 2.89; Zr(s) 0.09 0.32 -1.47; Al(s) -2.37 0.77 0.14; Al(s) 0.66 -2.31 -0.12"}, "run_times": ["a search for a fragment's poses with the learned potential PET-MAD (104 atoms): 688 s on 16 vCPUs (AMD EPYC).", "relaxations with a learned potential, and not DFT (104 atoms): 33 s on one shared H100.", "rev-vdW-DF2 relaxation of a slab, 6 runs (84 to 104 atoms): 34 to 172 s each on 16 vCPUs (AMD EPYC, Intel Xeon).", "rev-vdW-DF2 single point on a slab, with a search for lower electronic states, 3 runs (84 to 104 atoms): 63 to 634 s each on 16 vCPUs (AMD EPYC, Intel Xeon).", "r²SCAN+rVV10 single point on a slab, with a search for lower electronic states, 2 runs (84 to 104 atoms): 99 to 174 s each on 16 vCPUs (AMD EPYC).", "optB88-vdW single point on a slab, with a search for lower electronic states, 2 runs (84 to 104 atoms): 56 to 81 s each on 16 vCPUs (AMD EPYC, Intel Xeon).", "RPBE single point on a slab, with a search for lower electronic states, 2 runs (84 to 104 atoms): 31 to 35 s each on 16 vCPUs (AMD EPYC).", "rev-vdW-DF2 force constants of an adsorbate by finite differences in the DFT code, 4 runs (104 atoms): 358 to 841 s each on 16 vCPUs (AMD EPYC, Intel Xeon)."]}